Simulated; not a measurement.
{"material": "amorphous In₆₆Mg₂₉Ge₅ oxide", "nominal_atomic_percent": {"Ge": 2.1, "In": 27.73, "Mg": 12.18, "O": 57.98}, "how_its_cells_were_made": "The learned potential PET-MAD-S 1.6 cooled 6 melts of about 101 atoms (starting temperature 3200 to 3600 K) at 71 to 240 K/ps, with its pressure corrected to DFT's, to 45% of their starting temperature, and then to 300 K in a few ps. VASP, in r²SCAN+rVV10 without spin, then relaxed each glass's atoms and volume at 0 K. Springs kept the hot anions from pairing. So fast a quench leaves more disorder than a real glass has, and the composition may really crystallise or unmix.", "cell": "Number 6 of 6. One cell's values scatter about the glass's.", "atoms_in_the_cell": {"Ge": 2, "In": 28, "Mg": 13, "O": 59}, "structure": {"method": "A learned potential's quench, last relaxed in r²SCAN+rVV10 by our DFT code.", "cubic_cell_side_angstrom": 10.922, "positions_angstrom": {"Ge": [[8.47, 0.95, 10.86], [2.71, 5.91, 8.08]], "In": [[9.06, 5.48, 0.84], [1.01, 3.43, 6.46], [2.42, 0.74, 2.66], [10.23, 9.48, 0.63], [10.82, 8.64, 3.84], [5.37, 1.88, 2.95], [2.63, 6.97, 3.02], [0.82, 3.98, 2.74], [6.32, 6.46, 7.7], [8.61, 5.61, 4.48], [3.31, 3.9, 0.77], [9.06, 8.8, 6.86], [7.75, 10.62, 4.27], [6.02, 4.97, 2.76], [2.46, 9.53, 0.24], [0.27, 6.38, 6.04], [3.5, 3.96, 4.76], [6.85, 0.77, 7.81], [7.78, 8.23, 2.07], [5.13, 9.67, 2.51], [4.41, 9.03, 8.09], [4.53, 0.94, 5.74], [2.44, 0.79, 7.74], [10.13, 1.0, 8.18], [0.7, 3.95, 9.64], [7.05, 8.75, 9.97], [4.22, 3.47, 8.49], [10.8, 0.72, 4.59]], "Mg": [[5.51, 7.39, 4.81], [2.75, 9.25, 5.03], [6.28, 3.64, 0.01], [4.77, 6.95, 0.2], [8.43, 2.81, 2.76], [1.16, 8.88, 8.4], [1.26, 6.78, 0.51], [8.97, 2.82, 5.61], [0.13, 1.54, 0.94], [6.53, 3.9, 6.07], [9.87, 7.15, 9.38], [8.08, 3.53, 8.78], [4.6, 0.62, 10.15]], "O": [[8.86, 7.64, 0.22], [6.82, 5.91, 5.69], [6.61, 0.3, 2.58], [8.06, 10.19, 0.25], [10.68, 7.74, 7.64], [1.31, 3.07, 0.52], [2.08, 5.34, 1.8], [9.57, 7.34, 5.03], [5.23, 2.84, 4.95], [6.61, 3.16, 1.91], [1.56, 7.6, 4.93], [8.59, 10.52, 8.0], [4.44, 5.7, 3.89], [7.63, 3.8, 4.33], [1.35, 10.29, 4.07], [3.08, 10.32, 9.34], [3.08, 7.66, 0.82], [10.79, 5.7, 10.46], [9.37, 9.49, 2.54], [3.69, 4.96, 6.95], [3.93, 10.86, 1.1], [6.43, 0.1, 5.87], [10.61, 1.88, 6.28], [4.54, 2.66, 10.45], [1.53, 4.6, 4.67], [9.75, 4.46, 2.56], [8.91, 1.47, 4.13], [8.06, 7.63, 8.36], [2.62, 2.13, 5.78], [3.96, 8.39, 3.72], [2.67, 7.63, 8.11], [9.12, 1.92, 1.21], [3.48, 2.82, 2.64], [7.72, 2.56, 7.06], [5.06, 5.14, 0.86], [10.0, 4.6, 5.84], [2.95, 5.12, 9.65], [9.58, 9.96, 5.22], [10.0, 3.0, 8.8], [7.86, 4.66, 10.38], [3.41, 10.22, 6.56], [7.33, 1.83, 9.84], [6.14, 4.39, 8.15], [6.74, 8.72, 3.83], [5.99, 8.36, 0.99], [5.26, 7.91, 6.63], [1.08, 5.26, 7.68], [4.1, 0.28, 3.8], [0.68, 1.92, 2.97], [5.85, 10.28, 9.13], [10.15, 0.51, 10.29], [2.02, 2.75, 8.39], [5.4, 7.46, 9.36], [0.63, 8.47, 10.27], [7.72, 6.18, 2.52], [0.67, 7.66, 2.19], [1.07, 10.73, 1.21], [0.72, 10.61, 7.69], [4.66, 1.51, 7.88]]}}, "density": {"method": "The volume that VASP's r²SCAN+rVV10 gave after the learned potential's quench.", "known_error": "It was 4% from the measured density (root mean square) in 45 oxide glasses and dense films.", "g_per_cm3": 5.89}, "thermal_conductivity": {"method": "Calculated by the harmonic theory of Allen and Feldman, in r²SCAN+rVV10 without spin, by our plane-wave PAW DFT code. That relaxed the cell's atoms again at its volume, to 0.003 eV/Å, and found its force constants by perturbation theory, at 500 eV and Γ. They were interpolated to 4×4×4 wavevectors, with the long-ranged forces of the Born charges. A mode's diffusivity sums its couplings to the others by the heat flux, and we gave that sum's delta function a Gaussian's standard deviation of 1.1 meV, which is four spacings of the lower half of the modes. The modes have Bose–Einstein statistics, and the structure is frozen at every temperature. Anharmonicity, the long free paths of sound waves, any electrons' heat and a film's interfaces are left out.", "known_error": "It usually reads low, and it failed its check on films. For about 55 bulk oxide glasses at room temperature, it gave a median 0.8 of the measured value, and 0.65 to 1.1 for eight in ten. About a quarter of those were measured as diffusivities, which we multiplied by our own heat capacities. For 19 oxide and nitride films the median was 0.8 too, but that range was 0.5 to 1.6, and it predicted the changes between one laboratory's films no better than assuming none. In–Zn and In–Ga–Zn oxides read 0.45 to 0.75, and no oxide of Hf or Zr could be checked. Other temperatures are nearly unchecked, and the cold values can be much lower still, as Si₃N₄'s was at 100 K.", "at_300_k_w_per_m_k": 0.792, "along_x_y_and_z_at_300_k_w_per_m_k": [0.819, 0.799, 0.758], "by_temperature_w_per_m_k": {"100 K": 0.415, "150 K": 0.564, "200 K": 0.67, "250 K": 0.742, "300 K": 0.792, "400 K": 0.852, "500 K": 0.884, "600 K": 0.903}}, "dielectric_response": {"method": "Perturbation theory in r²SCAN+rVV10 by our DFT code, on a shifted 2×2×2 mesh, with the ions' part from the harmonic modes at Γ. One soft mode can dominate that part in a cell.", "known_error": "These weren't themselves checked against measurements. In 356 oxide cells both constants were a median 2% above those of a method in VASP, whose static constant erred by about 25% against measured oxides. That one was 1.6 to 1.8 times too high for five of nine films with much La or Zr, and only 0.4 to 0.6 of the four highest measured constants, those of Nb₂O₅, SrTa₂O₆, LaLuO₃ and a bismuth borate.", "electronic_dielectric_constant": 3.98, "static_dielectric_constant": 13.6, "mean_born_charges_e": {"Ge": 3.22, "In": 3.17, "Mg": 2.06, "O": -2.07}}, "notes_on_the_results": {"remarks": ["1 of the 6 melts showed Bragg peaks at first, and ended amorphous only when cooled again, faster."]}, "run_times": ["r²SCAN+rVV10 relaxation, perturbation theory with a field and Allen–Feldman sums in our DFT code (102 atoms): 621 s on 16 vCPUs (AMD EPYC)."]}